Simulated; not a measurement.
{"formula": "PrMn7O12", "space_group": "C2/m", "property": "optical response and colour of a metal", "method": {"name": "r²SCAN+U (U = 1.7 eV on Mn)", "program": "our DFT code", "known_error": "In our tests on 21 metals, its reflectance near 633 nm missed the measured one by 4 percentage points in the median, but by 19 to 28 in copper, TiN and AuAl₂, and in an earlier test by 38 in VN."}, "notes": ["The spectrum is that of independent particles, without local fields or spin–orbit coupling. The free electrons' damping isn't calculated, but taken as 0.1 eV. The transitions between bands are smeared by 0.1 eV, and their lifetimes, which would smooth peaks and dips, are left out.", "A reflectance is a flat surface's at normal incidence, and the colour is that of its mirror reflection in daylight. They and ε are means over polarisations. The film is free-standing and has that mean ε, and the sunlight is AM1.5G. The sphere is far smaller than the wavelength, and a value for a range is a mean over photon energy. The dip is the lowest clear local minimum from 390 to 750 nm, and its place is only rough.", "These are the figures of the magnetic order that is given, and can change much with that order. The plasma energy and colour can be far off if the moments are false. The 4f electrons of Pr are held in the core, so every transition from or to them is missing.", "The lowest plasmon is taken as the first energy at which ε₁ rises through zero with an ε₂ under 2, or under 5 if that zero is sharp.", "The remaining notes are on the crystal's structure and ground state.", "The crystal's structure is within 0.1 Å of space group Im-3.", "Pr is calculated as trivalent, with its 4f electrons held in the core, so their moment and levels are left out. Its PAW file is pslibrary's, regenerated with an added f projector that was set by agreement with VASP.", "r²SCAN+U can choose the wrong magnetic order, or give one to a crystal that really has none."], "caution": "The crystal's structure or ground state is in some doubt; see the notes after the results.", "structure": {"cell": {"a": 10.568, "b": 7.463, "c": 7.473, "beta": 134.81}, "sites": [["Pr", "2a", 0, 0, 0], ["Mn", "2b", 0, 0.5, 0], ["Mn", "2c", 0, 0, 0.5], ["Mn", "2d", 0, 0.5, 0.5], ["Mn", "4e", 0.25, 0.25, 0], ["Mn", "4f", 0.25, 0.25, 0.5], ["O", "4i", 0.1732, 0, 0.8662], ["O", "4i", 0.1765, 0, 0.4851], ["O", "8j", 0.0057, 0.3083, 0.8308], ["O", "8j", 0.1917, 0.3247, 0.6922]], "relaxed_in": "r²SCAN+U (U = 1.7 eV on Mn)", "starting_structure": "a calculated one from the Materials Project"}, "values": {"unscreened_plasma_energy_of_free_electrons_eV": 2.25, "least_unscreened_plasma_energy_over_polarisations_eV": 1.91, "polarisation_of_plasmon_and_onset": "in the direction in which the crystal conducts best", "lowest_plasmon_eV": null, "interband_onset_eV": null, "reflectance_percent": {"450 nm": 13, "550 nm": 11, "633 nm": 11, "650 nm": 13}, "permittivity_at_633_nm": {"ε1": 1.4, "ε2": 2.0}, "dip_in_reflectance": {"wavelength_nm": 610, "reflectance_percent": 10}, "interband_ε2": {"0.5 eV": 20, "0.75 eV": 15, "1 eV": 11, "1.25 eV": 6.3, "1.5 eV": 3.5, "2 eV": 1.8, "3 eV": 1.6, "5 eV": 4.9}, "colour_CIELAB": {"L*": 40, "a*": -1, "b*": -4, "C*": 4}, "sunlight_absorbed_by_an_opaque_piece_percent": 70, "daylight_through_a_10_nm_film_percent": 81, "absorption_of_a_small_sphere_in_water_um2_per_um3": {"400 to 700 nm": 11, "700 to 1350 nm": 21}, "mean_interband_ε2_from_800_to_2500_nm": 10}, "ground_state": {"method": "r²SCAN+U", "program": "our DFT code", "energy_above_hull_meV_per_atom": 12, "magnetic_order_without_4f_moments": "ferromagnetic", "kind_of_order_is_decided_in_this_method": false}, "notes_on_the_results": {"notes": ["The free electrons' plasma energy is 2.25 eV (2.5 along b, 2.3 at 32° from c and 1.9 at 13° from a). The plasmon is given for light polarised in the direction in which the crystal conducts best. That polarisation's ε₁ first rises through zero at 1.63 eV, but with an ε₂ of 2.8 that is too damped to count as a plasmon. With such a loss a zero counts only if its width is under a fifth of its energy, and this one's width is 0.62 eV. That polarisation has no plasmon up to 24 eV.", "Up to 8 eV, the mean ε₂ of the transitions between bands has local peaks of 3.3 at 3.6 eV and 5.4 at 5.2 eV. For light polarised in the direction in which the crystal conducts best, the ε₂ of the transitions between bands is already over 1 at 0.3 eV, the lowest energy that is looked at, so no onset is given.", "Between 0.5 and 5 eV, a small sphere of it in water absorbs with its most prominent peak at 1.46 eV, where its cross-section for each volume is 32 μm² per μm³ and ε is −1.8 + 3.6i for the polarisation that absorbs most. The sphere's plasmon needs ε₁ near −3.5 and a small ε₂.", "From 1.61 eV to 1.71 eV, ε₁ is negative for one polarisation and positive for another. But to count as hyperbolic it has to be larger in size than ε₂ in both, and no such range is 0.05 eV wide. Within that stretch it comes nearest at 1.64 eV, where ε is −0.26 + 3.5i at 57° from a and 0.22 + 3.2i at 12° from c.", "The remaining notes are on the crystal's structure and ground state.", "The crystal comes out as a metal with its U, which suits insulators: a U favours moments, and an order of charges or orbitals that would open a gap can be missed."]}, "run_times": {"this_property": ["Our DFT code, r²SCAN+U single point with independent-particle optics (20 atoms, 500 k-points, 110 empty bands, spin-polarised): 4.8 h on 16 vCPUs (AMD EPYC)."]}}